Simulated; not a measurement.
{"formula": "RbLiHg2Br6", "space_group": "P1", "property": "relaxed structure and formation energy", "method": {"name": "r²SCAN+rVV10", "program": "dft"}, "notes": ["The values with spin–orbit coupling rest on a further run, with no atom moved. All the others leave it out.", "The hull is built from a list of measured and predicted phases of these elements, in the same method. Most of those were relaxed by a learned potential and then loosely by DFT, which in a few left the potential's cell as it was.", "A label such as Hg1 counts that element's sites, in the structure's order.", "The formation energy is relative to bcc Rb, bcc Li, solid Hg and solid Br₂.", "Our list of phases has no other structure of this formula, so none was compared.", "The gap of a halide in r²SCAN+rVV10 is typically 25 to 35% too narrow, by our tests."], "caution": "Some of these results are doubtful; see the notes after them.", "structure": {"cell": {"a": 6.885, "b": 7.492, "c": 7.607, "alpha": 113.76, "beta": 90.58, "gamma": 111.89}, "sites": [["Rb", "1a", 0, 0, 0], ["Li", "1a", 0.5789, 0.1363, 0.6545], ["Hg", "1a", 0.238, 0.4952, 0.6452], ["Hg", "1a", 0.6935, 0.5381, 0.2551], ["Br", "1a", 0.0537, 0.5171, 0.3174], ["Br", "1a", 0.421, 0.2651, 0.412], ["Br", "1a", 0.409, 0.3876, 0.9446], ["Br", "1a", 0.4936, 0.9108, 0.8476], ["Br", "1a", 0.7971, 0.9539, 0.42], ["Br", "1a", 0.9197, 0.4799, 0.8242]], "relaxed_in": "r²SCAN+rVV10", "before_relaxation": {"source": "a calculated one from the Alexandria database", "space_group": "P1", "cell": {"a": 7.076, "b": 7.147, "c": 8.432, "alpha": 103.46, "beta": 95.3, "gamma": 110.79}, "sites": [["Rb", "1a", 0, 0, 0], ["Li", "1a", 0.6328, 0.1417, 0.5843], ["Hg", "1a", 0.2054, 0.5424, 0.5768], ["Hg", "1a", 0.6446, 0.5499, 0.2595], ["Br", "1a", 0.0262, 0.5142, 0.2691], ["Br", "1a", 0.4108, 0.2919, 0.4284], ["Br", "1a", 0.4389, 0.3943, 0.9578], ["Br", "1a", 0.5044, 0.896, 0.7567], ["Br", "1a", 0.793, 0.9613, 0.3698], ["Br", "1a", 0.9372, 0.4534, 0.7715]]}}, "values": {"formation_energy_eV_per_atom": -1.022, "energy_above_hull_meV_per_atom": 66, "cohesive_energy_eV_per_atom": 2.3, "band_gap_eV": 2.05, "gap_is_direct": false, "least_direct_gap_eV": 2.09, "density_g_per_cm3": 4.94, "volume_Å3_per_atom": 32.72, "magnetic_order": "none", "formation_energy_with_spin_orbit_eV_per_atom": -1.019, "band_gap_with_spin_orbit_eV": 2.0, "least_direct_gap_with_spin_orbit_eV": 2.03, "dimensions_of_bonding": 3, "is_polar": true, "nearest_neighbours_Å": {"Li–Br": 2.56, "Hg–Br": 2.58, "Rb–Br": 3.38}, "neighbours": {"Rb": "7 Br at 3.38 to 3.81 Å [2 more Br at 4.45 to 4.51 Å]", "Li": "5 Br at 2.56 to 2.85 Å", "Hg1": "5 Br at 2.58 to 3.06 Å", "Hg2": "4 Br at 2.59 to 2.88 Å [HgBr₄, with angles of 94 to 134°]", "Br1": "2 Hg at 2.59 and 2.88 Å (129° apart) and 1 Rb at 3.51 Å", "Br2": "2 Hg at 2.63 and 2.88 Å, 1 Li at 2.77 Å and 1 Rb at 3.56 Å", "Br3": "2 Hg at 2.61 and 3.06 Å, 1 Li at 2.85 Å and 1 Rb at 3.38 Å", "Br4": "1 Li at 2.58 Å, 1 Hg at 2.68 Å and 2 Rb at 3.39 and 3.81 Å", "Br5 and Br6": "1 Li at 2.56 to 2.63 Å, 1 Hg at 2.58 to 2.64 Å and 1 Rb at 3.38 to 3.59 Å"}, "lowest_mixture_of_other_formulas": [{"formula": "RbHgBr3", "space_group": "Pnma", "share_of_atoms": 0.5, "formation_energy_eV_per_atom": -1.157, "structure_is_by_analogy": true}, {"formula": "HgBr2", "space_group": "Cmc2_1", "share_of_atoms": 0.3, "formation_energy_eV_per_atom": -0.542, "structure_is_from": "the Materials Project"}, {"formula": "LiBr", "space_group": "Fm-3m", "share_of_atoms": 0.2, "formation_energy_eV_per_atom": -1.736, "structure_is_from": "the Materials Project"}], "energy_above_that_mixture_meV_per_atom": 66}, "notes_on_the_results": {"notes": ["DFT reaches this structure both by itself and after a learned potential has taken the relaxation's first steps. No distortion of lower symmetry was looked for, except any that an order of spins or orbitals brings, so the crystal may be unstable against one.", "The crystal's relaxation moved far from the starting structure.", "Through its 5 Br, Li shares an edge with 1 Hg, and corners with 5 Hg. Through its 5 Br, Hg1 shares an edge with 1 Li, and corners with 2 Li and 3 Hg (Hg–Br–Hg 104 to 145°). Through its 4 Br, Hg2 shares corners with 3 Li and 3 Hg (Hg–Br–Hg 104 to 145°). That count leaves out Rb.", "No moments survive from a start with parallel spins.", "The band gap is indirect, from a point near k = (0.15, 0.2, 0.09) to Γ. The least direct gap lies at Γ. Here k is in the reciprocal axes of the conventional cell."], "on_the_method": {"known_error": "On compounds with a large volume per atom in our tests, it missed measured formation enthalpies by 0.06 eV per atom and volumes by 1.7% on average. Its competing phases and elements may have used any of our builds. Put on one zero, their energies agreed within 0.13 meV per atom in nine of ten, but about one magnetic run in fifty ended in another state."}}, "run_times": {"relaxation_and_ground_state": ["The learned potential PET-MAD, first guess at the structure, which DFT may not use (10 atoms): 13 s on 4 vCPUs (AMD EPYC).", "r²SCAN+rVV10 single point, 3 runs (10 atoms): from 11 s (36 k-points, spin-polarised) to 19 s (144 k-points) on 16 vCPUs (Intel Xeon), summing to 45 s.", "r²SCAN+rVV10 single point (10 atoms, 3×3×3 k-mesh): 29 s on 4 vCPUs (Intel Xeon).", "r²SCAN+rVV10 relaxation, 4 runs (10 atoms): from 6 s (3×3×3 k-mesh, 2 steps) to 18 s (18 k-points, 12 steps) on 16 vCPUs, summing to 46 s.", "r²SCAN+rVV10 single point with band energies, 2 runs (10 atoms, 36 k-points): 7 s (bands at 145 k-points) and 17 s (bands at 37 k-points) on 16 vCPUs.", "r²SCAN+rVV10 single point with band energies (10 atoms, 36 k-points, bands at 15 k-points): 39 s on 4 vCPUs (Intel Xeon).", "r²SCAN+rVV10+SOC single point with band energies (10 atoms, 3×3×3 k-mesh, bands at 14 k-points): 7 s on 16 vCPUs (AMD EPYC).", "Together these used 38 vCPU-minutes."]}}